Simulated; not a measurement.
{"formula": "C7H5Br2NO2", "space_group": "P-1", "property": "spin–orbit splittings at the band edges", "method": {"name": "r²SCAN with spin–orbit coupling", "program": "dft", "known_error": "In our tests on 11 semiconductors with no atom heavier than tellurium, r²SCAN's split-off energies were typically 5% under the measured ones (in Carrier and Wei, arXiv:cond-mat/0403409), while its gaps are usually too narrow, and its spin splittings have had only one test against measurement (Sakano et al., arXiv:1205.3005)."}, "notes": ["The bands, and so the gap, were made self-consistent with spin–orbit coupling, with no atom moved.", "The crystal has an inversion, which with time reversal keeps every level twofold, so no band's spins are split.", "Coordinates of k are in the reciprocal axes of the conventional cell.", "The remaining notes are on the crystal's structure and ground state.", "In a crystal of molecules, the gap in r²SCAN+rVV10 was typically 35 to 45% narrower than by G₀W₀ in our tests."], "values": {"r²SCAN_gap_without_the_coupling_eV": 2.87, "r²SCAN_gap_with_the_coupling_eV": 2.87, "valence_top_at": "zone-boundary point k = (0.5, 0, 0.5)", "conduction_bottom_at": "near k = (0.24, 0.17, 0.31)", "valence_spin_splitting_meV": 0, "valence_spin_splitting_coefficient_α_eV_Å": 0, "conduction_spin_splitting_meV": 0, "conduction_spin_splitting_coefficient_α_eV_Å": 0}, "structure": {"cell": {"a": 4.253, "b": 8.66, "c": 11.623, "alpha": 74.47, "beta": 80.08, "gamma": 79.11}, "sites": [["C", "2i", 0.0299, 0.4862, 0.2223], ["C", "2i", 0.074, 0.2195, 0.8178], ["C", "2i", 0.0849, 0.7709, 0.2798], ["C", "2i", 0.1063, 0.3644, 0.8455], ["C", "2i", 0.1908, 0.482, 0.3169], ["C", "2i", 0.2177, 0.6229, 0.3478], ["C", "2i", 0.2835, 0.3629, 0.9415], ["H", "2i", 0.0061, 0.3754, 0.2003], ["H", "2i", 0.2986, 0.0946, 0.9482], ["H", "2i", 0.309, 0.4788, 0.956], ["H", "2i", 0.3422, 0.619, 0.4225], ["H", "2i", 0.3274, 0.8645, 0.873], ["O", "2i", 0.192, 0.0748, 0.884], ["O", "2i", 0.4196, 0.7531, 0.9091], ["N", "2i", 0.4131, 0.2281, 0.0053], ["Br", "2i", 0.1206, 0.9645, 0.3194], ["Br", "2i", 0.385, 0.2797, 0.4059]], "relaxed_in": "r²SCAN+rVV10", "starting_structure": "a measured one from the Crystallography Open Database"}, "ground_state": {"method": "r²SCAN+rVV10", "program": "dft", "energy_above_hull_meV_per_atom": 372, "magnetic_order": "none"}, "notes_on_the_results": {"notes": ["Without the coupling, neither edge is a threefold level that lies clear of the other bands, so no split-off energy is given."]}, "run_times": {"this_property": ["r²SCAN single point, 2 runs (34 atoms): 8 s (30 k-points) and 13 s (120 k-points) on 16 vCPUs (AMD EPYC).", "r²SCAN single point with band energies, 3 runs (34 atoms, 30 k-points): from 8 s (bands at 15 k-points) to 17 s (bands at 126 k-points) on 16 vCPUs, summing to 38 s.", "r²SCAN+SOC single point with band energies (34 atoms, 30 k-points, with a search for the band edges over many further k-points): 27 s on 16 vCPUs (AMD EPYC).", "Together these used 23 vCPU-minutes."]}}